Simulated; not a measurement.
{"formula": "SrAlIO6", "space_group": "P-31c", "property": "phonon spectrum", "method": {"name": "harmonic phonons by finite displacements in r²SCAN", "program": "The DFT code for the forces and phonopy 4.13 for the interpolation, with our own scripts for the force constants and sums", "known_error": "In our tests of r²SCAN on insulators without moments, the highest optical frequency at Γ, without any longitudinal shift, was typically 1.3% from the measured one (91 crystals) and the entropy at 298 K 1.2% (62), with nine in ten within about 6 and 4%, but one soft polar mode was 30% too low."}, "notes": ["The force constants are from frozen waves at 4 distinct wavevectors, on a superlattice that is at least 10 Å across.", "The LO–TO splitting is from Born charges and ε∞ found by perturbation theory with r²SCAN.", "The optical frequencies at Γ are without the shift of the longitudinal modes.", "The sums over the modes are given whether or not the crystal survives to each temperature, and leave out anharmonicity and thermal expansion.", "An instability between the calculated wavevectors could be missed, as could a weak one to a uniform strain.", "The Debye temperature is that of a Debye spectrum with the same mean frequency, and can lie far from the usual one, which rests on the sound waves.", "The dispersion's lines are in the reciprocal axes of the conventional cell, and run from Γ up to the wave that doubles the primitive cell. A point with * is interpolated, which is least sure for the lowest branches, and can make a real mode imaginary. At ζ = 0 the longitudinal modes have their shift for that direction.", "The values leave out spin–orbit coupling.", "The remaining notes are on the crystal's structure and ground state.", "The gap in r²SCAN is typically 20 to 30% too narrow, by our tests."], "values": {"has_imaginary_modes": false, "highest_frequency_cm-1": 791, "optical_frequencies_at_gamma_cm-1": [72, 72, 110, 110, 113, 127, 127, 154, 197, 230, 230, 240, 240, 255, 255, 304, 304, 324, 334, 342, 342, 348, 348, 445, 445, 451, 451, 464, 464, 464, 464, 547, 547, 551, 551, 585, 597, 630, 632, 634, 634, 644, 644, 696, 717, 717, 724, 724, 727, 727, 790], "highest_longitudinal_frequency_at_gamma_cm-1": 791, "frequencies_at_zone_boundary_cm-1": {"A": [46, 46, 46, 46, 76, 76, 120, 120, 120, 120, 198, 198, 235, 235, 235, 235, 257, 257, 308, 308, 330, 330, 345, 345, 345, 345, 448, 448, 448, 448, 464, 464, 464, 464, 549, 549, 549, 549, 598, 598, 631, 631, 638, 638, 638, 638, 721, 721, 721, 721, 727, 727, 790, 790], "M": [65, 81, 81, 97, 114, 119, 139, 139, 140, 158, 173, 190, 213, 220, 248, 250, 267, 268, 287, 289, 295, 295, 355, 356, 361, 361, 397, 401, 440, 448, 495, 498, 523, 525, 535, 537, 559, 560, 619, 623, 649, 649, 652, 658, 661, 676, 691, 694, 722, 730, 734, 736, 736, 752], "L": [81, 81, 94, 94, 102, 102, 137, 137, 153, 153, 182, 182, 217, 217, 249, 249, 268, 268, 289, 289, 294, 294, 355, 355, 362, 362, 399, 399, 444, 444, 497, 497, 524, 524, 536, 536, 560, 560, 621, 621, 649, 649, 654, 654, 668, 668, 693, 693, 725, 725, 735, 735, 745, 745]}, "dispersion_cm-1": {"(ζ, 0, 0)": {"ζ = 0": [0, 0, 0, 72, 72, 109, 110, 113, 127, 147, 154, 197, 230, 230, 240, 240, 255, 255, 304, 304, 324, 334, 342, 348, 348, 359, 445, 451, 451, 451, 464, 464, 464, 479, 547, 551, 551, 585, 597, 626, 630, 632, 634, 644, 644, 680, 696, 717, 724, 724, 727, 727, 768, 790], "ζ = 1/4*": [46, 71, 78, 93, 106, 114, 118, 132, 135, 150, 155, 180, 212, 217, 235, 244, 262, 263, 294, 295, 306, 316, 354, 359, 371, 375, 411, 419, 436, 438, 486, 492, 496, 499, 542, 544, 575, 583, 590, 624, 642, 642, 644, 649, 652, 678, 689, 712, 723, 725, 730, 731, 758, 762], "ζ = 1/2": [65, 81, 81, 97, 114, 119, 139, 139, 140, 158, 173, 190, 213, 220, 248, 250, 267, 268, 287, 289, 295, 295, 355, 356, 361, 361, 397, 401, 440, 448, 495, 498, 523, 525, 535, 537, 559, 560, 619, 623, 649, 649, 652, 658, 661, 676, 691, 694, 722, 730, 734, 736, 736, 752]}, "(ζ, ζ, 0)": {"ζ = 0": [0, 0, 0, 72, 72, 109, 110, 113, 127, 147, 154, 197, 230, 230, 240, 240, 255, 255, 304, 304, 324, 334, 342, 348, 348, 359, 445, 451, 451, 451, 464, 464, 464, 479, 547, 551, 551, 585, 597, 626, 630, 632, 634, 644, 644, 680, 696, 717, 724, 724, 727, 727, 768, 790], "ζ = 1/3*": [94, 94, 103, 103, 135, 136, 136, 148, 158, 158, 164, 170, 221, 222, 222, 225, 263, 263, 281, 281, 291, 291, 372, 373, 375, 375, 398, 403, 424, 424, 518, 518, 523, 523, 528, 528, 549, 551, 623, 623, 652, 652, 656, 656, 668, 680, 687, 687, 731, 731, 734, 734, 734, 739], "ζ = 1/2": [65, 81, 81, 97, 114, 119, 139, 139, 140, 158, 173, 190, 213, 220, 248, 250, 267, 268, 287, 289, 295, 295, 355, 356, 361, 361, 397, 401, 440, 448, 495, 498, 523, 525, 535, 537, 559, 560, 619, 623, 649, 649, 652, 658, 661, 676, 691, 694, 722, 730, 734, 736, 736, 752]}, "(0, 0, ζ)": {"ζ = 0": [0, 0, 0, 72, 72, 109, 109, 113, 127, 127, 197, 198, 229, 229, 240, 240, 255, 259, 304, 312, 324, 334, 342, 342, 348, 348, 445, 445, 451, 451, 464, 464, 464, 464, 547, 547, 551, 551, 597, 600, 630, 632, 634, 634, 644, 644, 717, 717, 724, 724, 727, 727, 790, 791], "ζ = 1/4*": [24, 24, 40, 64, 64, 103, 114, 114, 125, 125, 197, 198, 231, 231, 238, 238, 256, 259, 305, 311, 326, 333, 343, 343, 347, 347, 446, 446, 450, 450, 464, 464, 464, 464, 548, 548, 550, 550, 598, 599, 630, 632, 635, 635, 642, 642, 718, 718, 723, 723, 727, 727, 790, 791], "ζ = 1/2": [46, 46, 46, 46, 76, 76, 120, 120, 120, 120, 198, 198, 235, 235, 235, 235, 257, 257, 308, 308, 330, 330, 345, 345, 345, 345, 448, 448, 448, 448, 464, 464, 464, 464, 549, 549, 549, 549, 598, 598, 631, 631, 638, 638, 638, 638, 721, 721, 721, 721, 727, 727, 790, 790]}}, "density_of_states": {"bin_width_cm-1": 40, "percent_of_modes": [0, 3, 8, 8, 4, 6, 5, 7, 4, 5, 5, 2, 5, 6, 3, 4, 10, 4, 10, 1]}, "mean_frequency_cm-1": 415, "mean_frequency_by_element_cm-1": {"Sr": 131, "Al": 420, "I": 285, "O": 483}, "debye_temperature_of_the_mean_frequency_K": 796, "widest_gap_cm-1": 11, "branch_groups": [{"branches": 22, "range_cm-1": [0, 334], "kinetic_energy_percent": {"O": 48, "Sr": 27, "I": 18}}, {"branches": 4, "range_cm-1": [342, 385], "kinetic_energy_percent": {"O": 74, "Al": 18}}, {"branches": 4, "range_cm-1": [395, 453], "kinetic_energy_percent": {"O": 60, "Al": 33}}, {"branches": 24, "range_cm-1": [464, 791], "kinetic_energy_percent": {"O": 84, "Al": 10}}], "zero_point_energy_meV_per_atom": 77.2, "vibrational_free_energy_meV_per_atom": {"50 K": 77, "100 K": 76, "200 K": 68, "298 K": 54, "600 K": -23, "1000 K": -179}, "vibrational_entropy_J_per_K_mol_atoms": {"50 K": 1.1, "100 K": 4.1, "200 K": 10.8, "298 K": 16.9, "600 K": 31.2, "1000 K": 43.2}, "isochoric_heat_capacity_J_per_K_mol_atoms": {"50 K": 2.5, "100 K": 6.5, "200 K": 13.2, "298 K": 17.6, "600 K": 22.6, "1000 K": 24.0}, "isochoric_specific_heat_at_298_K_J_per_g_K": 0.469, "mean_on_site_force_constant_N_per_m": {"Sr": 106, "Al": 320, "I": 947, "O": 257}, "rms_displacement_along_one_axis_at_298_K_Å": {"Sr": 0.085, "Al": 0.071, "I": 0.061, "O": 0.084}, "rms_displacement_along_one_axis_at_0_K_Å": {"Sr": 0.041, "Al": 0.044, "I": 0.029, "O": 0.054}, "rms_displacement_by_axis_at_298_K_Å": {"Sr": {"c": 0.072, "perpendicular to c": 0.09}, "Al": {"c": 0.083, "perpendicular to c": 0.065}, "I": {"c": 0.069, "perpendicular to c": 0.056}, "O": {"c": 0.089, "perpendicular to c": 0.081}}}, "structure": {"cell": {"a": 5.035, "c": 10.849}, "sites": [["Sr", "2b", 0, 0, 0], ["Al", "2c", "1/3", "2/3", 0.25], ["I", "2d", "2/3", "1/3", 0.25], ["O", "12i", 0.0043, 0.3825, 0.6523]], "relaxed_in": "r²SCAN", "starting_structure": "a calculated one from the Alexandria database"}, "ground_state": {"method": "r²SCAN", "program": "dft", "energy_above_hull_meV_per_atom": 0, "magnetic_order": "none"}, "notes_on_the_results": {"notes": ["The zone's boundary is listed only where a wave doubles the cell. The softest mode there has 40% of its kinetic energy on I, 31% on O and 21% on Sr, and moves the atoms mostly perpendicular to c."]}, "run_times": {"this_property": ["r²SCAN single point (18 atoms, 96 k-points): 21 s on 4 vCPUs (Intel Xeon).", "r²SCAN single point, 47 runs: from 6 s (18 atoms, 96 k-points) to 67 s (36 atoms, 48 k-points) on 16 vCPUs, summing to 22 min.", "r²SCAN DFPT permittivity and Born charges with their ground state (18 atoms, 48 k-points, further k-points of its own for the field's response): 21 s on 16 vCPUs (Intel Xeon).", "phonopy, phonon spectrum and thermal properties from given force constants (18 atoms): 15 s on 4 vCPUs (Intel Xeon).", "phonopy, phonon density of states from given force constants (18 atoms): 7 s on 4 vCPUs (Intel Xeon).", "phonopy, phonon dispersion from given force constants (18 atoms): 2 s on 4 vCPUs (Intel Xeon).", "Together these used 5.9 vCPU-hours."]}}